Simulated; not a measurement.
{"formula": "Cs3CoCl7", "space_group": "P2_1/c", "property": "a calculation that gave no result", "of": {"calculation": "magnetocrystalline anisotropy", "settings": {"functional": "r2SCAN", "self-consistent": false}}, "method": {"name": "magnetocrystalline anisotropy, for the crystal as relaxed in r²SCAN+U+rVV10 (U = 2.3 eV on Co)", "program": "dft"}, "notes": ["The remaining notes are on the crystal's structure and ground state.", "In our tests on five chlorides and bromides, the gap in r²SCAN with a U was up to 1.5 eV too narrow.", "r²SCAN+U+rVV10 can choose the wrong magnetic order, or give one to a crystal that really has none.", "With a U, an order of the d orbitals can distort a crystal far more than it really does."], "structure": {"cell": {"a": 7.095, "b": 10.357, "c": 9.008, "beta": 90.13}, "sites": [["Cs", "2a", 0, 0, 0], ["Cs", "4e", 0.4984, 0.1866, 0.6699], ["Co", "2c", 0, 0, 0.5], ["Cl", "2b", 0.5, 0, 0], ["Cl", "4e", 0.0017, 0.6753, 0.8511], ["Cl", "4e", 0.225, 0.0906, 0.3556], ["Cl", "4e", 0.2247, 0.5921, 0.1436]], "relaxed_in": "r²SCAN+U+rVV10 (U = 2.3 eV on Co)", "starting_structure": "a calculated one from the Alexandria database"}, "ground_state": {"method": "r²SCAN+U+rVV10", "program": "dft", "energy_above_hull_meV_per_atom": 85, "magnetic_order": "ferromagnetic"}, "notes_on_the_results": {"notes": ["The anisotropy is not settled, since second variation comes out unstable, and self-consistent runs alone aren't made for an order of so low a symmetry. The finest k-mesh has 24 points, with a smearing of 0.05 eV. An unstable response may be the method's fault, or the calculated collinear order may be no minimum.", "The remaining notes are on the crystal's structure and ground state.", "The crystal's structure is within 0.1 Å of space group Pbam.", "The crystal's relaxation began in space group P4/mbm with 22 atoms in the primitive cell, and didn't keep that symmetry."]}, "run_times": {"this_calculation": ["r²SCAN single point with force-theorem magnetic anisotropy, stopped by an error, 3 runs (22 atoms, 24 k-points, spin-polarised): 2.9 to 4.3 min each on 16 vCPUs (Intel Xeon), summing to 11 min.", "r²SCAN single point (22 atoms, 24 k-points, spin-polarised): 74 s on 16 vCPUs (Intel Xeon).", "pymatgen, Ewald sums of magnetic dipoles: 1 s on 4 vCPUs (AMD EPYC).", "Together these used 3.2 vCPU-hours."]}}